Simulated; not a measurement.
{"formula": "Hf7ZrO16", "space_group": "P1", "property": "surface energy and band edges", "of": {"face": "(1 0 0)", "terminations": ["half a plane of O, with O at 0.29 Å, O at 0.40 Å, O at 0.53 Å, HfO at 1.06 Å and Zr at 1.16 Å beneath it as cut", "half a plane of O, with 2 O at 0.82 Å, O at 1.18 Å, Hf at 1.60 Å, Hf at 1.70 Å and Hf at 1.79 Å beneath it as cut"]}, "method": {"name": "r²SCAN on a slab", "program": "dft"}, "notes": ["The cut leaves half of one plane on each side, and a face that ends in a whole plane can have very different values.", "The cut breaks 13.2 Hf–O (2.03 to 2.25 Å) and 3.3 Zr–O (2.15 to 2.16 Å) bonds per nm², for the two new faces together.", "The slab's two sides differ, so its energy and stress are their means, and any pair of numbers is in the order of the terminations.", "The slab is bare and stoichiometric. A learned potential (PET-OMat) chose its cut.", "The values leave out spin–orbit coupling.", "The remaining notes are on the crystal's structure and ground state.", "The gap in r²SCAN is typically 20 to 30% too narrow, by our tests."], "caution": "Some of these results are doubtful; see the notes after them.", "values": {"mean_surface_energy_J_per_m2": null, "ionisation_energy_eV": null, "electron_affinity_eV": null}, "structure": {"cell": {"a": 7.137, "b": 7.146, "c": 7.276, "alpha": 119.25, "beta": 119.16, "gamma": 90.33}, "sites": [["Hf", "1a", 0, 0, 0], ["Hf", "1a", 0.0167, 0.0165, 0.4999], ["Hf", "1a", 0.0326, 0.5323, 0.5653], ["Hf", "1a", 0.0493, 0.5493, 0.065], ["Hf", "1a", 0.4997, 0.4991, 0.0001], ["Hf", "1a", 0.5324, 0.0313, 0.5646], ["Hf", "1a", 0.5497, 0.0486, 0.0646], ["Zr", "1a", 0.5174, 0.5161, 0.5013], ["O", "1a", 0.0004, 0.8604, 0.6645], ["O", "1a", 0.1216, 0.3709, 0.7642], ["O", "1a", 0.1782, 0.928, 0.3012], ["O", "1a", 0.1861, 0.5481, 0.398], ["O", "1a", 0.3207, 0.1787, 0.1639], ["O", "1a", 0.3693, 0.7268, 0.8975], ["O", "1a", 0.389, 0.1384, 0.8005], ["O", "1a", 0.4096, 0.6602, 0.2634], ["O", "1a", 0.5011, 0.359, 0.6654], ["O", "1a", 0.6224, 0.8726, 0.7653], ["O", "1a", 0.6784, 0.4272, 0.2992], ["O", "1a", 0.6877, 0.0481, 0.3991], ["O", "1a", 0.8202, 0.6811, 0.1643], ["O", "1a", 0.8688, 0.2279, 0.8988], ["O", "1a", 0.8918, 0.6402, 0.802], ["O", "1a", 0.9104, 0.1598, 0.2646]], "relaxed_in": "r²SCAN", "starting_structure": "an ordered model of a disordered alloy, made by putting other elements into a structure from the Materials Project or the Crystallography Open Database and relaxing it with the learned potential PET-OMat", "slab": {"atoms": 144, "thickness_A": 17.7, "surface_cell": {"a": 7.28, "b": 12.47, "gamma": 91.3}}}, "ground_state": {"method": "r²SCAN", "program": "dft", "energy_above_hull_meV_per_atom": 20, "magnetic_order": "none"}, "notes_on_the_results": {"notes": ["As cut, the slab has an electric field inside, from a polar cut or from charge that passes between its sides, and it wasn't relaxed. Another termination of this face needn't have one. Such a field tilts a slab's levels, and makes its energy depend on its thickness. So its figures are unreliable, and none is given as a value."], "on_the_method": {"known_error": "None applies, since it gives no value."}}, "run_times": {"this_property": ["The learned potential PET-OMat, first guess at the structure, which DFT may not use (24 atoms): 11 s on 4 vCPUs (Intel Xeon).", "The learned potential PET-OMat, screening and relaxations of candidate slabs, 6 runs (at most 128 atoms): from 76 s (1 face) to 4.9 min (13 faces) on 16 vCPUs, summing to 19 min.", "r²SCAN single point, 49 runs: from 21 s (96 atoms, 2 k-points, cell with vacuum) to 22 min (144 atoms, 40 k-points, cell with vacuum) on 16 vCPUs (AMD EPYC), summing to 3.9 h.", "r²SCAN single point, 8 runs: from 21 s to 46 s (both of those: 24 atoms, 45 k-points) on 4 vCPUs (AMD EPYC), summing to 4.4 min.", "r²SCAN relaxation in a fixed cell, 8 runs (cell with vacuum): from 30 s (48 atoms, 9 k-points, 5 steps) to 6.1 min (144 atoms, 6 k-points, 8 steps) on 16 vCPUs (AMD EPYC), summing to 16 min.", "r²SCAN single point with band energies, 4 runs (cell with vacuum): from 83 s (72 atoms, 9 k-points, bands at 20 k-points) to 6.4 min (144 atoms, 6 k-points, bands at 17 k-points) on 16 vCPUs (AMD EPYC), summing to 14 min.", "r²SCAN single point with band energies (24 atoms, 3×3×3 k-mesh, bands at 1 k-point): 26 s on 4 vCPUs (AMD EPYC).", "HSE06 single point with band energies (24 atoms, 3×3×3 k-mesh, bands at 3 k-points): 58 s on 16 vCPUs (AMD EPYC).", "HSE06 single point, 3 runs (cell with vacuum): from 12 min (48 atoms, 4 k-points) to 97 min (96 atoms, 2 k-points) on 16 vCPUs (AMD EPYC), summing to 2.0 h.", "HSE06 single point, unfinished (72 atoms, 4 k-points, cell with vacuum): 5.0 h on 16 vCPUs (AMD EPYC).", "Together these used 190 vCPU-hours.", "These runs were for 15 cuts of its faces together."]}}